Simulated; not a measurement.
{"material": "amorphous Ta₆₈Al₂₅Zr₇ oxide", "family": "optical oxide films and glasses", "design": {"base": "Ta", "second": "Zr", "second_percent": 7, "third": "Al", "third_percent": 25, "fourth": null, "fourth_percent": 0}, "nominal_atomic_percent": {"Al": 7.78, "O": 68.9, "Ta": 21.15, "Zr": 2.18}, "method": "The learned potential PET-MAD-S 1.6 cooled 6 melts of about 102 atoms (starting temperature 4200 to 4400 K) at 92 to 96 K/ps, with its pressure corrected to DFT's, to 45% of their starting temperature, and then to 300 K in a few ps. r²SCAN+rVV10 then relaxed each glass's atoms and volume at 0 K. Springs kept the hot anions from pairing. So fast a quench leaves more disorder than a real glass has, and the composition may really crystallise or unmix. VASP then calculated the cells in r²SCAN+rVV10 at one k-point, without spin. A cell counts as relaxed if no force is over 0.15 eV/Å. A learned potential proposes how the ions follow a strain or a field, and directions in which it slides are pinned. That can leave one cell's modulus a fifth too high. The moduli are Voigt's averages, an upper bound. Neighbours are counted within 1.32 times the cation's usual distance to its three nearest anions, and their means are over the cations. The mean bond length averages each kind of bond's median. The formation energy is from the elements' crystals and molecules, whose runs had their own cutoff and k-meshes, with no correction. The electrons' responses are plain r²SCAN's. The spectrum is of independent electrons on a finer mesh, with the empty bands raised by HSE06's shift. Tauc's line is fitted where α is 30,000 to 200,000 per cm, and no gap is given where it ends well below the cells' lowest transitions. The index is at 633 nm, from ε∞ in a finite field, with that spectrum's dispersion.", "check_against_measurements": {"summary": "Against measurements on dense films and bulk glasses of oxides and oxynitrides, this method's mean error, and its root-mean-square error in a change, were: density 1% low and 5% (45 cases); Young's modulus 18% low and 21% (29 cases); index 1% high and 3% (34 cases); dielectric constant κ 3% low and 37% (76 cases); Tauc gap 13% low and 23% (31 cases, and 1 with no value). Over amorphous materials of all sorts, they were 1% high and 2% for 50 bond lengths, and 1% high and 13% for 53 coordination numbers. No formation energy or thermal conductivity was compared.", "properties": {"density": {"bar": "met", "least_change_taken_as_resolved": "12%"}, "Young's modulus": {"bar": "missed, with an error in a change of 21% (23% among films), against a bar of 11% and 64% for predicting no change", "least_change_taken_as_resolved": "26%"}, "refractive index": {"bar": "missed, with an error in a change of 4.1% among films, against a bar of 3.5% and 19% for predicting no change", "least_change_taken_as_resolved": "7%"}, "dielectric constant κ": {"bar": "missed, with an error in a change of 37% (45% among films), against a bar of 15% and 90% for predicting no change", "least_change_taken_as_resolved": "57%"}, "Tauc gap": {"bar": "missed, with an error in a change of 23%, against a bar of 9% and 39% for predicting no change", "least_change_taken_as_resolved": "26%"}, "mean bond length": {"bar": "missed, with an error in a change of 2.7% among films, against a bar of 2% and 22% for predicting no change", "least_change_taken_as_resolved": "4%"}, "mean coordination number": {"bar": "missed, with an error in a change of 13% (15% among films), against a bar of 10% and 69% for predicting no change", "least_change_taken_as_resolved": "17%"}}}, "density_g_per_cm3": {"mean": 6.612, "standard_error": 0.122, "cells": 6}, "youngs_modulus_gpa": {"mean": 100.049, "standard_error": 7.861, "cells": 6}, "refractive_index": {"mean": 1.99, "standard_error": 0.023, "cells": 4}, "static_dielectric_constant": {"mean": 14.668, "standard_error": 0.929, "cells": 4}, "tauc_gap_ev": {"mean": 4.773, "standard_error": 0.128, "cells": 4}, "mean_coordination": {"mean": 5.44, "standard_error": 0.068, "cells": 6}, "mean_bond_length_angstrom": {"mean": 1.944, "standard_error": 0.005, "cells": 6}, "formation_energy_ev_per_atom": {"mean": -3.097, "standard_error": 0.005, "cells": 6}, "reuss_lower_bound_on_youngs_modulus_gpa": 87.511, "neighbours": {"Al": {"O": {"number": 4.479, "median_distance_angstrom": 1.79}}, "O": {"Al": {"number": 0.508, "median_distance_angstrom": 1.79}, "Ta": {"number": 1.752, "median_distance_angstrom": 1.969}, "Zr": {"number": 0.196, "median_distance_angstrom": 2.114}}, "Ta": {"O": {"number": 5.7, "median_distance_angstrom": 1.969}}, "Zr": {"O": {"number": 6.385, "median_distance_angstrom": 2.114}}}, "spectrum": {"note": "Near and below the gap it includes the defect states that so fast a quench leaves.", "photon_energy_ev": [3.8, 4.3, 4.8, 5.3, 5.8, 6.3, 6.8, 7.3, 7.8], "epsilon_2": [0.0, 0.0, 0.053, 0.485, 1.815, 3.529, 4.501, 4.818, 4.463]}, "notes_on_the_results": {"remarks": ["HSE06's highest filled and lowest empty levels at Γ, which may be a defect's, lie 4.54, 4.52, 4.44, 4.70 eV apart in the cells. It puts the six levels on each side of the gap 1.07 eV further apart, on average, than r²SCAN does.", "Tauc's line is fitted to the cells' mean r²SCAN spectrum of independent electrons, raised by that much, where α is 30,000 to 200,000 cm⁻¹. α first reaches 10,000 cm⁻¹ at 4.95 eV and 100,000 cm⁻¹ at 5.50 eV.", "The cells' own indices are 2.050, 1.953, 2.002, 1.953, and those cells' mean density is 6.539 g/cm³."]}, "run_times": ["melt and quench on the learned potential PET-MAD-S 1.6 (with VASP's single points, to correct its pressure), 6 runs (99 to 103 atoms): 3,471 to 6,183 s each on 4 vCPUs (AMD EPYC, Intel Xeon).", "r²SCAN+rVV10 relaxation in VASP, 6 runs (99 to 103 atoms): 347 to 1,355 s each on 16 vCPUs (AMD EPYC, Intel Xeon).", "r²SCAN response to a field in VASP, 4 runs (99 to 103 atoms): 1,469 to 2,525 s each on 16 vCPUs (AMD EPYC).", "r²SCAN+rVV10 force constants in VASP, 4 runs (99 to 103 atoms): 502 to 973 s each on 16 vCPUs (AMD EPYC, Intel Xeon).", "r²SCAN+rVV10 elastic constants in VASP, 6 runs (99 to 103 atoms): 723 to 1,496 s each on 16 vCPUs (AMD EPYC, Intel Xeon).", "HSE06 levels in VASP, 4 runs (99 to 103 atoms): 234 to 315 s each on 16 vCPUs (AMD EPYC, Intel Xeon).", "r²SCAN optical spectrum in VASP, 4 runs (99 to 103 atoms): 503 to 949 s each on 16 vCPUs (AMD EPYC, Intel Xeon)."]}